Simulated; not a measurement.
{"material": "amorphous SiO₂/largely crystalline HfO₂ with an oxide layer of 75% Zr and 25% Ca", "family": "dipole layers between amorphous silica and largely crystalline hafnia", "design": {"dopant": "Zr", "codopant": "Ca", "share": 25}, "added_cations_1e14_per_cm2": {"Ca": 1.81, "Zr": 5.44}, "method": "Learned potentials made this structure. NEP89 quenched the two films, and PET-MAD relaxed them, and then, with every mass set to 25 u, melted the middle of the stack at 5000 K, held it at 3200 K for 4.5 ps, cooled it to 1400 K in 9 ps and then to 100 K, and relaxed it. r²SCAN at 500 eV (PAW, Γ point, dipole correction) then relaxed it for up to 12 steps, towards 0.12 eV/Å. Atoms tagged 0 stayed where the potentials put them, and those tagged 2 moved as one body. The undoped stacks' and crystalline oxides' values were calculated beforehand in the DFT code, with the same PAW files. A threshold shift is the vacuum step of a blank, which is the same stack with a layer of HfO₂, less this stack's.", "check_against_measurements": "This method missed its check: for six elements, differences between mean shifts were 0.32 V off, where 0.25 was allowed and predicting no change gives 0.44. That supports a large change's direction, and not its size. The other quantities are unchecked. No measured shift was compared for Ca. No measured shift was compared for Zr.", "limits": "There is no silicon channel, gate metal or fixed charge, and the layer was put at the interface by hand. The potentials have no explicit long-range electrostatics. PET-MAD's energies favour large dipoles more than r²SCAN's do, so it probably exaggerates differences between layers. The slab's free faces can set its gap. The melt's height is fixed by an assumed volume for each oxide, which the added thickness mostly repeats.", "note": "This is one small glass. Its step scatters from glass to glass by 0.6 to 1.2 V, depending on the layer, so only the mean of many is a prediction. A state's shares are as the DFT code divides it among the atoms, and another division would give other shares.", "zero_of_the_shifts": "The blank only adds HfO₂ to HfO₂, which should shift nothing, yet its vacuum step lies 0.26 ± 0.05 V from that of the stack with no layer, for an unknown cause. So the zero of these shifts is unsure by about that much, and those from the blank were mostly more negative than the measured ones.", "threshold_shift_of_all_cells_V": {"mean": -0.308, "standard_error": 0.065, "cells": 126, "mean_from_the_stack_with_no_layer": -0.053}, "r2SCAN": {"vacuum_step_hafnia_less_silica_eV": -0.787, "slab_gap_eV": 4.272, "highest_filled_state_shares": {"Si": 0.0, "O": 0.95, "Hf": 0.04, "Ca": 0.0, "Zr": 0.0}, "lowest_empty_state_shares": {"Si": 0.0, "O": 0.45, "Hf": 0.52, "Ca": 0.0, "Zr": 0.03}, "threshold_shift_V": -0.46, "largest_force_left_eV_per_angstrom": 0.105, "dopants": {"Ca": {"effective_coordination_number": 5.76, "oxygen_bond_angstrom": 2.421, "share_of_its_oxygens_on_Si": 0.54, "share_of_its_oxygens_on_Hf": 0.46}, "Zr": {"effective_coordination_number": 4.88, "oxygen_bond_angstrom": 2.074, "share_of_its_oxygens_on_Si": 0.31, "share_of_its_oxygens_on_Hf": 0.58}}, "Si_O_Si_bridges": 43, "oxygens_on_one_Si": 10, "O_O_bonds": 0}, "structure_from_the_learned_potentials": {"cell_angstrom": [10.5, 10.5, 29.0], "elements": "Si O O O O O O Si O Si O O Si O Si Si O O O O O O O Si O Si Si Si O Si O O Si O Si O O O Si Si O O O O O O Si Si O O O O O O Si Si O O O O O Si Si O O O O Si O Si O Si Hf O O Hf O O Hf Hf Hf O O Hf O O Hf O O O O O O Hf Hf O O Hf O O O O O O O O Hf O O Hf O O Hf Hf O O Hf O O O O O O Hf O Hf O O O Hf O O O Hf Hf Hf Hf O O O O O Hf Hf Ca Zr Zr O Zr O Zr O O O Zr O O O Ca O O O O Zr O O", "tags": "1110101010101110100110010101011000111110100101100001110011010011010000012111122211122211212122121112111211122212212212112221211112122121212122221111111111111111111111", "positions_angstrom": [[6.333, 4.058, 11.512], [3.288, 9.396, 11.414], [9.224, 4.589, 13.262], [4.388, 4.452, 6.12], [1.944, 7.202, 11.494], [7.135, 4.186, 6.053], [0.634, 4.429, 11.461], [8.097, 5.47, 6.429], [6.797, 2.888, 12.5], [2.338, 1.19, 5.865], [6.06, 1.354, 9.868], [5.652, 2.505, 7.498], [5.578, 7.588, 9.67], [6.91, 6.666, 9.888], [10.254, 5.416, 12.406], [0.326, 8.301, 8.49], [8.109, 8.768, 11.859], [5.387, 7.601, 8.098], [7.51, 8.94, 7.031], [4.26, 1.546, 12.034], [3.682, 6.344, 13.628], [2.685, 3.723, 7.833], [7.8, 0.941, 7.622], [0.576, 2.819, 11.187], [9.202, 10.196, 5.476], [4.704, 2.026, 10.517], [0.176, 9.542, 5.807], [5.282, 6.345, 13.437], [9.549, 5.746, 5.728], [1.29, 7.779, 12.842], [9.495, 6.507, 11.474], [5.148, 8.707, 5.836], [6.307, 1.23, 8.269], [0.181, 9.492, 7.422], [2.801, 8.15, 10.498], [4.994, 3.598, 10.71], [9.689, 8.377, 9.661], [5.744, 7.861, 12.935], [7.309, 5.268, 9.149], [5.132, 10.328, 6.092], [5.904, 5.384, 12.301], [1.743, 5.409, 5.892], [5.978, 4.854, 8.334], [9.788, 2.145, 11.898], [0.517, 6.892, 7.699], [3.483, 1.807, 9.504], [6.526, 8.988, 11.978], [0.481, 6.482, 6.126], [0.49, 7.967, 5.34], [2.345, 2.781, 5.407], [3.814, 0.568, 5.547], [4.085, 7.205, 10.151], [1.791, 8.519, 9.265], [1.744, 2.118, 12.099], [2.765, 4.144, 6.262], [6.256, 7.944, 6.767], [7.536, 4.274, 10.405], [4.565, 4.873, 19.306], [8.501, 5.274, 8.004], [0.053, 8.748, 12.271], [6.557, 0.323, 5.43], [7.849, 10.387, 6.36], [3.073, 2.171, 13.014], [2.037, 8.824, 13.811], [1.267, 0.123, 5.235], [0.994, 2.548, 9.617], [5.297, 0.058, 7.718], [2.272, 2.344, 8.578], [1.971, 1.234, 7.448], [5.749, 4.013, 6.944], [7.004, 6.656, 6.149], [9.428, 8.096, 11.242], [10.123, 2.196, 23.33], [5.218, 9.706, 19.104], [7.413, 3.87, 20.125], [7.954, 5.969, 18.711], [3.708, 7.755, 17.612], [3.725, 3.945, 23.756], [2.283, 7.444, 22.235], [4.874, 5.693, 23.322], [10.03, 7.763, 17.06], [2.155, 0.132, 20.077], [1.238, 7.472, 16.045], [10.121, 5.695, 23.338], [6.123, 5.694, 21.738], [6.165, 0.443, 23.704], [1.867, 2.148, 19.366], [1.984, 3.99, 20.145], [8.974, 7.446, 23.765], [6.695, 4.841, 17.671], [8.977, 0.452, 23.764], [1.299, 2.717, 17.643], [8.974, 3.944, 23.76], [4.872, 9.191, 23.328], [0.16, 9.725, 19.675], [0.873, 9.189, 21.753], [6.039, 10.262, 12.803], [8.462, 2.781, 13.507], [1.398, 5.417, 17.908], [0.916, 3.947, 23.703], [9.076, 2.158, 17.364], [6.501, 2.07, 18.635], [9.687, 4.287, 19.146], [3.401, 9.192, 21.94], [8.854, 8.751, 15.725], [0.786, 4.184, 15.28], [5.134, 0.946, 17.504], [8.652, 2.196, 21.941], [0.917, 0.445, 23.703], [7.538, 7.446, 22.231], [2.865, 0.898, 14.0], [3.725, 7.443, 23.755], [10.124, 9.195, 23.34], [0.607, 5.647, 19.715], [8.652, 9.198, 21.954], [3.397, 5.694, 21.939], [5.414, 3.206, 19.849], [0.88, 2.194, 21.747], [5.14, 2.392, 16.201], [7.859, 0.39, 20.091], [0.871, 5.698, 21.751], [3.404, 2.192, 21.946], [6.166, 3.95, 23.703], [8.508, 2.208, 19.304], [3.726, 0.442, 23.759], [7.153, 9.18, 19.032], [10.392, 1.193, 19.534], [3.741, 5.048, 16.3], [1.258, 9.019, 18.198], [7.539, 0.446, 22.236], [2.395, 7.261, 19.98], [8.65, 5.697, 21.95], [6.165, 7.44, 23.699], [9.056, 0.202, 16.288], [7.536, 3.947, 22.231], [3.295, 9.07, 19.099], [4.872, 2.194, 23.335], [7.32, 7.597, 17.688], [6.126, 2.2, 21.752], [3.327, 10.402, 17.448], [0.915, 7.446, 23.713], [6.126, 9.19, 21.746], [2.287, 3.943, 22.23], [2.288, 0.442, 22.232], [0.47, 0.331, 13.511], [10.355, 3.926, 16.988], [6.05, 4.185, 15.964], [9.298, 5.86, 17.05], [2.477, 5.106, 14.758], [6.876, 10.343, 17.036], [3.356, 5.868, 18.131], [7.441, 7.458, 20.117], [3.284, 3.583, 13.718], [4.261, 9.229, 15.125], [2.302, 9.191, 16.059], [0.564, 10.333, 15.858], [9.943, 7.204, 19.22], [9.216, 9.549, 18.22], [6.478, 8.294, 15.726], [0.746, 6.324, 13.446], [7.696, 3.501, 15.204], [3.953, 2.037, 19.038], [9.013, 1.07, 14.48], [4.065, 9.885, 13.26], [5.972, 8.946, 10.456], [5.997, 6.04, 14.861]]}, "structure_after_r2SCAN": {"cell_angstrom": [10.5, 10.5, 29.0], "elements": "Si O O O O O O Si O Si O O Si O Si Si O O O O O O O Si O Si Si Si O Si O O Si O Si O O O Si Si O O O O O O Si Si O O O O O O Si Si O O O O O Si Si O O O O Si O Si O Si Hf O O Hf O O Hf Hf Hf O O Hf O O Hf O O O O O O Hf Hf O O Hf O O O O O O O O Hf O O Hf O O Hf Hf O O Hf O O O O O O Hf O Hf O O O Hf O O O Hf Hf Hf Hf O O O O O Hf Hf Ca Zr Zr O Zr O Zr O O O Zr O O O Ca O O O O Zr O O", "tags": "1110101010101110100110010101011000111110100101100001110011010011010000012111122211122211212122121112111211122212212212112221211112122121212122221111111111111111111111", "positions_angstrom": [[6.359, 3.976, 11.464], [3.33, 9.356, 11.334], [9.234, 4.448, 13.144], [4.388, 4.452, 6.12], [2.001, 7.109, 11.408], [7.135, 4.186, 6.053], [0.649, 4.378, 11.37], [8.097, 5.47, 6.429], [6.81, 2.849, 12.509], [2.338, 1.19, 5.865], [6.077, 1.304, 9.866], [5.652, 2.505, 7.498], [5.612, 7.541, 9.663], [6.95, 6.631, 9.869], [10.263, 5.327, 12.338], [0.326, 8.301, 8.49], [8.173, 8.707, 11.869], [5.387, 7.601, 8.098], [7.51, 8.94, 7.031], [4.3, 1.48, 12.006], [3.75, 6.272, 13.605], [2.685, 3.723, 7.833], [7.8, 0.941, 7.622], [0.63, 2.77, 11.151], [9.202, 10.196, 5.476], [4.711, 1.97, 10.491], [0.176, 9.542, 5.807], [5.336, 6.228, 13.347], [9.549, 5.746, 5.728], [1.361, 7.653, 12.767], [9.499, 6.431, 11.417], [5.148, 8.707, 5.836], [6.307, 1.23, 8.269], [0.181, 9.492, 7.422], [2.835, 8.1, 10.439], [5.017, 3.532, 10.667], [9.693, 8.363, 9.651], [5.844, 7.759, 12.916], [7.324, 5.23, 9.145], [5.132, 10.328, 6.092], [5.914, 5.351, 12.138], [1.743, 5.409, 5.892], [5.978, 4.854, 8.334], [9.853, 2.034, 11.805], [0.517, 6.892, 7.699], [3.488, 1.78, 9.482], [6.592, 8.906, 11.964], [0.481, 6.482, 6.126], [0.49, 7.967, 5.34], [2.345, 2.781, 5.407], [3.814, 0.568, 5.547], [4.122, 7.148, 10.126], [1.803, 8.504, 9.236], [1.817, 2.121, 12.068], [2.765, 4.144, 6.262], [6.256, 7.944, 6.767], [7.559, 4.187, 10.355], [4.824, 4.5, 19.125], [8.501, 5.274, 8.004], [0.134, 8.647, 12.217], [6.557, 0.323, 5.43], [7.849, 10.387, 6.36], [3.14, 2.167, 13.007], [2.177, 8.689, 13.693], [1.267, 0.123, 5.235], [0.994, 2.502, 9.581], [5.297, 0.058, 7.718], [2.272, 2.344, 8.578], [1.971, 1.234, 7.448], [5.749, 4.013, 6.944], [7.004, 6.656, 6.149], [9.468, 8.024, 11.226], [10.435, 1.811, 23.019], [5.492, 9.378, 18.816], [7.686, 3.497, 19.824], [8.143, 5.593, 18.427], [3.989, 7.43, 17.377], [4.037, 3.56, 23.446], [2.595, 7.059, 21.924], [5.186, 5.308, 23.012], [10.268, 7.367, 16.805], [2.42, -0.234, 19.794], [1.544, 7.035, 15.777], [10.434, 5.31, 23.028], [6.435, 5.309, 21.427], [6.477, 0.058, 23.393], [2.135, 1.766, 19.015], [2.249, 3.604, 19.816], [9.286, 7.062, 23.454], [6.818, 4.5, 17.449], [9.289, 0.067, 23.454], [1.51, 2.362, 17.322], [9.287, 3.559, 23.449], [5.184, 8.806, 23.018], [0.417, 9.345, 19.402], [1.185, 8.804, 21.442], [6.111, 10.196, 12.764], [8.546, 2.601, 13.398], [1.64, 5.082, 17.636], [1.228, 3.562, 23.392], [9.302, 1.737, 17.1], [6.759, 1.671, 18.346], [9.928, 3.836, 18.841], [3.713, 8.807, 21.63], [9.104, 8.353, 15.46], [0.938, 3.924, 15.02], [5.368, 0.587, 17.21], [8.965, 1.812, 21.63], [1.229, 0.06, 23.392], [7.851, 7.061, 21.92], [2.911, 0.847, 13.939], [4.037, 7.058, 23.444], [10.436, 8.81, 23.029], [0.795, 5.185, 19.422], [8.964, 8.813, 21.643], [3.709, 5.309, 21.629], [5.689, 2.821, 19.568], [1.192, 1.809, 21.436], [5.363, 2.044, 15.921], [8.148, -0.007, 19.798], [1.183, 5.313, 21.44], [3.716, 1.808, 21.635], [6.478, 3.565, 23.392], [8.766, 1.822, 19.025], [4.038, 0.057, 23.448], [7.414, 8.804, 18.766], [10.664, 0.804, 19.224], [3.974, 4.772, 16.189], [1.503, 8.6, 17.936], [7.852, 0.062, 21.926], [2.742, 6.898, 19.703], [8.963, 5.312, 21.639], [6.477, 7.055, 23.388], [9.238, -0.172, 16.041], [7.848, 3.562, 21.92], [3.591, 8.729, 18.867], [5.184, 1.809, 23.025], [7.561, 7.228, 17.41], [6.438, 1.815, 21.442], [3.498, 10.108, 17.29], [1.228, 7.061, 23.402], [6.438, 8.805, 21.435], [2.6, 3.558, 21.92], [2.601, 0.058, 21.921], [0.652, 0.219, 13.368], [10.512, 3.512, 16.69], [6.157, 3.898, 15.731], [9.519, 5.478, 16.807], [2.547, 5.109, 14.825], [7.132, 9.972, 16.75], [3.599, 5.565, 18.038], [7.702, 7.083, 19.826], [3.431, 3.563, 13.681], [4.414, 9.169, 15.004], [2.498, 8.899, 15.904], [0.745, 9.983, 15.692], [10.201, 6.792, 18.955], [9.464, 9.132, 17.954], [6.714, 7.99, 15.484], [0.756, 6.23, 13.35], [7.939, 3.284, 15.154], [4.219, 1.699, 18.722], [9.183, 0.849, 14.314], [4.128, 9.871, 13.165], [6.024, 8.89, 10.448], [6.126, 5.802, 14.696]]}, "run_times": ["melt and quench of 2 cells with the learned potential PET-MAD, 64 runs (166 atoms): 1,982 to 6,646 s each on 4 vCPUs (AMD EPYC, Intel Xeon).", "r²SCAN relaxation, 126 runs (166 atoms): 110 to 870 s each on 16 vCPUs (AMD EPYC, Intel Xeon).", "HSE06 single point, 4 runs (166 atoms): 451 to 991 s each on 16 vCPUs (AMD EPYC, Intel Xeon)."]}